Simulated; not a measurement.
{"formula": "HfW2O8", "space_group": "P-3m1", "property": "point defect", "of": {"defect": "Hf vacancy"}, "method": {"name": "r²SCAN+rVV10 supercell at one k-point, searched from several starting structures in PBEsol, corrected for its size, and set against HSE06's band edges", "program": "VASP 6.6.1, with our DFT code for the band edges and the permittivity, and pydefect 0.10.1 for the correction"}, "notes": ["Charges from +2 to −4 were calculated, in a supercell of 66 atoms whose images lie 10.2 Å apart. There, at one mean-value k-point, away from Γ, VASP relaxed 32 defect structures with PBEsol, and then, with r²SCAN+rVV10, the best at each charge that the defect held. A relaxation stops, often at its first step in the second functional, once it is predicted to gain under 4 meV more in the first or 8 meV in the second, and that gain is counted. One that runs out of steps may have up to 50 meV left. The size correction (after Kumagai and Oba) uses a static permittivity of 5.9 to 10.7 by axis.", "Each charge's spin was chosen at a k-point that splits degenerate levels, and in PBEsol unless another came close there, so a higher one may be the true one.", "The remaining notes are on the crystal's structure and ground state.", "In a wide-gap oxide of Ti, V, Nb, Ta, Mo or W, the gap in r²SCAN+rVV10 is typically 0 to 15% below the measured edge of absorption, by our tests.", "With spin–orbit coupling a gap in r²SCAN+rVV10 is usually too narrow, so it needn't be nearer the real one than the gap without."], "caution": "Some of these results are doubtful; see the notes after them.", "values": {"stable_charges": null, "transition_levels": null, "formation_energy_with_fermi_level_at_valence_band_top_eV": null, "formation_energy_with_fermi_level_in_mid_gap_eV": null}, "structure": {"cell": {"a": 5.896, "c": 5.618}, "sites": [["Hf", "1a", 0, 0, 0], ["W", "2d", "1/3", "2/3", 0.3063], ["O", "2d", "1/3", "2/3", 0.6127], ["O", "6i", 0.1665, 0.8335, 0.2066]], "relaxed_in": "r²SCAN+rVV10", "starting_structure": "a calculated one from the Open Quantum Materials Database"}, "ground_state": {"method": "r²SCAN+rVV10", "program": "our DFT code", "energy_above_hull_meV_per_atom": 77, "magnetic_order": "none"}, "notes_on_the_results": {"notes": ["The band edges are HSE06's, by our DFT code, 5.3 eV apart. Aligned by the mean electrostatic potential, HSE06's valence-band top lies 0.67 eV below r²SCAN+rVV10's, and its conduction-band bottom 0.44 eV above r²SCAN+rVV10's, whose gap is 4.17 eV with the supercell's settings. These values leave out spin–orbit coupling, which narrows the ground state's gap by 0.16 eV. Unless it is said below, a deep level stays put while those edges move, so its depth changes by that edge's shift.", "The defect's levels aren't settled, since at a charge of +2, +1, 0, −1, −2, −3 and −4 the whole cell rearranged. Started from the same rearrangement, the perfect supercell falls by 0.33 eV in PBEsol, so at the search's rough settings the crystal itself isn't stable.", "The study goes on without counting those runs of the defect, so none of the numbers below is settled. That leaves no calculated state at a charge of −3 and −4, though one there may be stable. It may lie far lower, so any formation energy below may be far too high, and any charge beyond those that were calculated is a guess. Started from the distortion around one of the defect's states, the perfect supercell falls by 0.31 eV in PBEsol, and each state's energy may hold a gain of that kind. As the Fermi level rises through the gap, the defect's charge goes from +1 to 0, then −2. (+1/0) lies 0.41 eV above the valence-band top and 4.88 eV below the conduction-band bottom. (0/−2) lies 3.03 eV above the valence-band top and 2.26 eV below the conduction-band bottom. It takes more than one electron at once (negative U), and there the charge −1 lies 0.77 eV higher. At a charge of +1 the hole has a wide orbital made of the band's own states, so that hole's energy is counted from the valence-band top, and moves with it from r²SCAN to HSE06.", "At a charge of −2, with two unpaired electrons, its 6 nearest O (at first 2.06 Å away) move about 0.1 Å outwards. At a charge of 0, its 6 nearest O (at first 2.06 Å away) move by up to 0.3 Å outwards and 0.4 Å inwards, and 4 atoms have between them formed 2 O–O bonds of 1.45 Å. At a charge of +1, with one unpaired electron and 68% of the atoms' spin on four O, its 6 nearest O (at first 2.06 Å away) move by up to 0.2 Å outwards and 0.4 Å inwards, and 4 atoms have between them formed 2 O–O bonds of 1.44 Å.", "Formation energy, not settled: 8.65 eV with the Fermi level in mid-gap (8.24 eV at the valence-band top and 4.14 eV at the conduction-band bottom), under the conditions of growth that favour the defect most, with a chemical potential, counted from the element at 0 K, of −9.39 eV for Hf, in equilibrium with O₂ gas at 1000 K and 1 bar and solid HfO₂ from the Materials Project. Under the conditions that favour it least, it costs 2.73 eV more. These energies put the crystal 77 meV per atom above its competing phases of other formulas, so it is taken as level with them, which narrows the chemical potentials' range or fixes them.", "At a charge of +1 the defect can capture an electron from the conduction-band bottom, which frees 4.88 eV. Its luminescence isn't settled, since its levels aren't, so these numbers are only for information. The atoms then move, by 3.1 amu^½ Å in mass-weighted distance, and give 0.39 eV to phonons, so the emission peaks at 4.49 eV. Of that relaxation, 0.28 eV is the correction for the cell's size, mostly for the ions' polarisation beyond it. The motion and its forces are only those within the cell. By the forces that set off that motion, the phonons' mean energy is 94 meV, and so the Huang–Rhys factor is 4.1. That makes the band 0.45 eV wide at half its height in the cold, and 0.46 eV at 300 K. The two states' parabolas cross 12.9 eV up, which is the classical barrier to capture without light. Any error in HSE06's gap passes into these energies.", "At a charge of +2, +1, 0, −1, −2, −3 and −4 at least one starting structure didn't settle, or rearranged the whole cell, and is left out. At a charge of −2 or above, the vacancy's holes can bond the anions around it in many ways. So further starting structures brought those anions together, or moved one towards the empty site. The most promising new structures, if any, were also relaxed in r²SCAN+rVV10, and count where it finds them clearly lower. A still lower one isn't ruled out.", "These further numbers aren't settled. States at a charge of +1, 0, −1, −2, −3 and −4 aren't counted, since the whole cell rearranged. If they are counted, then by r²SCAN+rVV10's own states, at +2, +1, 0, −1, −2, −3 and −4, (+1/0) lies 1.43 eV above the valence-band top, (0/−1) lies 2.25 eV above the valence-band top, (−1/−2) lies 2.27 eV above the valence-band top, (−2/−4) lies 2.62 eV above the valence-band top and the uncounted state at a charge of −3 misses being stable by 1.05 eV. A rearranged cell's energy may include the 0.33 eV that the perfect supercell gains too. The formation energy in mid-gap is then 5.84 eV, under the conditions of growth that favour the defect most."], "on_the_method": {"known_error": "This sort of defect wasn't checked systematically, but donors' levels deeper than 0.1 eV were 0.4 eV from measured ones on average, and anion vacancies' 0.6 eV; formation energies were 0.5 eV off for Schottky and Frenkel pairs, nearly all in halides, and a like calculation of neutral oxygen vacancies was 0.8 eV off."}}, "run_times": {"this_property": ["Our DFT code, r²SCAN single point, 2 runs (11 atoms): 6 s (4×4×4 k-mesh) and 10 s (336 k-points) on 4 vCPUs (AMD EPYC).", "Our DFT code, r²SCAN single point with band energies, 3 runs (11 atoms, 4×4×4 k-mesh): from 5 s (bands at 27 k-points) to 9 s (bands at 24 k-points) on 4 vCPUs (AMD EPYC), summing to 22 s.", "Our DFT code, HSE06 single point with band energies (11 atoms, 48 k-points, bands at 1 k-point): 25 s on 16 vCPUs (AMD EPYC).", "Our DFT code, r²SCAN single point with band energies (11 atoms, 5×5×5 k-mesh, bands at 4 k-points): 9 s on 4 vCPUs (AMD EPYC).", "Our DFT code, r²SCAN DFPT Γ-point phonons, permittivity and Born charges with their ground state (11 atoms, 4×4×4 k-mesh, further k-points of its own for the field's response): 21 s on 16 vCPUs (AMD EPYC).", "pydefect, finite-size charge corrections, 38 runs: 2 to 4 s each on 4 vCPUs, summing to 98 s.", "Its runs, timed or not, include those on the perfect crystal, and any on an element, but not those behind its hull of competing phases."]}}